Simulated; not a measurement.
{"formula": "Na2U2O7", "space_group": "C2/m", "property": "electric field gradients and quadrupole couplings", "method": {"name": "r²SCAN", "program": "dft", "known_error": "In our tests on 74 crystals, 83 quadrupole couplings of various elements lay typically 10% from the measured ones, and within 25% four times in five, though small ones can be far off."}, "notes": ["The gradients are for atoms at rest. Vzz is the tensor's principal value of largest size. A coupling is the size of eQVzz/h, for the isotope's tabulated quadrupole moment Q (Stone, IAEA, INDC(NDS)-0833, 2021). A site's number counts its element's sites in the structure's order. The gradients are calculated with harder PAW data than usual, which can change the gradients at elements other than U by about a tenth.", "Spin–orbit coupling is left out, which can move the gradients at and beside U. In our tests it moved some heavy elements' by next to nothing, and Bi's in Bi₂Se₃ by over half.", "The remaining notes are on the crystal's structure and ground state.", "Where empty 5f levels set the gap, that in r²SCAN can be far narrower than a hybrid functional's, and we haven't tested it against measurement.", "With spin–orbit coupling a gap in r²SCAN is usually too narrow, so it needn't be nearer the real one than the gap without."], "caution": "Some of these results are doubtful; see the notes after them.", "structure": {"cell": {"a": 12.806, "b": 7.805, "c": 6.902, "beta": 111.62}, "sites": [["Na", "2a", 0, 0, 0], ["Na", "2b", 0, 0.5, 0], ["Na", "4h", 0, 0.2455, 0.5], ["U", "4e", 0.25, 0.25, 0], ["U", "4i", 0.2593, 0, 0.5426], ["O", "4i", 0.1053, 0, 0.4488], ["O", "4i", 0.289, 0, 0.8986], ["O", "4i", 0.4148, 0, 0.6321], ["O", "8j", 0.0953, 0.2099, 0.89], ["O", "8j", 0.2431, 0.2958, 0.6811]], "relaxed_in": "r²SCAN", "starting_structure": "a calculated one from the Materials Project"}, "values": {"sites": {"Na1": {"Vzz_1e21_V_per_m2": 2.2, "asymmetry": 0.05, "isotope": "23Na", "quadrupole_coupling_size_MHz": 5.54, "highest_NQR_line_MHz": 2.77}, "Na2": {"Vzz_1e21_V_per_m2": -1.13, "asymmetry": 0.74, "isotope": "23Na", "quadrupole_coupling_size_MHz": 2.84, "highest_NQR_line_MHz": 1.55}, "Na3": {"Vzz_1e21_V_per_m2": 0.51, "asymmetry": 0.08, "isotope": "23Na", "quadrupole_coupling_size_MHz": 1.28, "highest_NQR_line_MHz": 0.64}, "U1": {"Vzz_1e21_V_per_m2": -88.8, "asymmetry": 0.48, "Vzz_axis": "at 89° to its shortest bond (to O)"}, "U2": {"Vzz_1e21_V_per_m2": 66.6, "asymmetry": 0.27, "Vzz_axis": "towards a neighbouring O"}, "O1": {"Vzz_1e21_V_per_m2": 1.29, "asymmetry": 0.15, "isotope": "17O", "quadrupole_coupling_size_MHz": 0.8, "highest_NQR_line_MHz": 0.239}, "O2": {"Vzz_1e21_V_per_m2": -3.8, "asymmetry": 0.48, "isotope": "17O", "quadrupole_coupling_size_MHz": 2.35, "highest_NQR_line_MHz": 0.678}, "O3": {"Vzz_1e21_V_per_m2": 1.5, "asymmetry": 0.28, "isotope": "17O", "quadrupole_coupling_size_MHz": 0.929, "highest_NQR_line_MHz": 0.275}, "O4": {"Vzz_1e21_V_per_m2": -1.45, "asymmetry": 0.92, "isotope": "17O", "quadrupole_coupling_size_MHz": 0.896, "highest_NQR_line_MHz": 0.24}, "O5": {"Vzz_1e21_V_per_m2": -4.28, "asymmetry": 0.56, "isotope": "17O", "quadrupole_coupling_size_MHz": 2.65, "highest_NQR_line_MHz": 0.754}}}, "ground_state": {"method": "r²SCAN", "program": "dft", "energy_above_hull_meV_per_atom": 0, "magnetic_order": "none"}, "notes_on_the_results": {"notes": ["Where the asymmetry is near 1, Vzz's sign and axis say little."]}, "run_times": {"this_property": ["r²SCAN single point with electric field gradients (22 atoms, 135 k-points, 800 eV cutoff): 52 s on 16 vCPUs (AMD EPYC)."]}}